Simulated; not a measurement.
{"title": "Infrared bands before and after a step. Next cycle's ligand exchange, on α-cristobalite SiO₂(101) with 4.9 single silanols per nm²: first GeCl₄ binds at O–H and loses Cl as HCl; then H₂O replaces the grafted group's Cl with OH, releasing HCl (three times); and in this step Hf(NMe₂)₄ binds at the grafted group's O–H and loses NMe₂ as HNMe₂", "sort": "next cycle's ligand exchange", "process": "Steps of this sort occur in a precursor's half-cycle of atomic layer deposition. These molecules and this surface are one of many combinations that were calculated for comparison, and need not be a working process.", "equation": "Ge–O–H* + Hf(NMe₂)₄ → Ge–O–Hf(NMe₂)₃* + HNMe₂", "notation": "A star marks what is bound to the surface. The atoms before a grafted atom count the surface's hydrogens that its ligands have taken, and it may be bonded to more. NMe₂ is dimethylamido.", "surface": "α-cristobalite SiO₂(101) with 4.9 single silanols per nm², carrying the product of O–H* + GeCl₄ → O–GeCl₃* + HCl, and then of O–GeCl₃* + H₂O → O–GeCl₂(OH)* + HCl, and then of O–GeCl₂(OH)* + H₂O → O–GeCl(OH)₂* + HCl, and then of O–GeCl(OH)₂* + H₂O → O–Ge(OH)₃* + HCl. Its Ge atom is bonded to one O of the face's own", "molecules": ["GeCl₄, germanium tetrachloride", "H₂O, water", "Hf(NMe₂)₄, tetrakis(dimethylamido)hafnium (TDMAH)", "HNMe₂, dimethylamine"], "series": [{"series": "on α-cristobalite SiO₂(101) with 4.9 single silanols per nm²: first GeCl₄ binds at O–H and loses Cl as HCl; then H₂O replaces the grafted group's Cl with OH, releasing HCl (three times); and in this step M(NMe₂)₄ binds at the grafted group's O–H and loses NMe₂ as HNMe₂", "what_changes": "the central atom M", "here": "Hf"}, {"series": "on α-cristobalite SiO₂(101) with 4.9 single silanols per nm²: first GeCl₄ binds at O–H and loses Cl as HCl; then H₂O replaces the grafted group's Cl with OH, releasing HCl (three times); and in this step HfL₄ binds at the grafted group's O–H and loses L as HL", "what_changes": "the ligand L", "here": "NMe₂"}, {"series": "on α-cristobalite SiO₂(101) with 4.9 single silanols per nm², at a grafted M–OH: Hf(NMe₂)₄ binds at O–H and loses NMe₂ as HNMe₂", "what_changes": "the hydroxide or amide that is grafted beneath", "here": "Ge(OH)₃"}], "method": {"structures": "The slab was cut from the bulk crystal, with two sheets of tetrahedra. Its lowest layers are held at the bulk's places, and their cut bonds are capped with H. Its top was annealed with the learned potential PET-MAD-S 1.6, and r²SCAN+rVV10 then chose among several forms. The cell has r²SCAN+rVV10's own lattice constants. A learned potential (or in a few steps a rule) proposed the step's product, and r²SCAN+rVV10 in our DFT code relaxed it and the surface before the step. Lower forms may exist. The periodic cell is 12.86 by 12.86 Å at 99°, with about 10 Å of vacuum along z. For this record each method relaxed all but the 40 held atoms again, in that same cell, by our quasi-Newton optimiser on VASP's forces, to 0.015 eV/Å unless a doubt says otherwise.", "dft": "Plane-wave PAW DFT in VASP 6.6.1, with a cutoff of 520 eV, the Γ point alone, Gaussian smearing of 0.01 eV, a dipole correction, and no spin unless a note says so. A value is r²SCAN+rVV10's unless it names another method.", "vibrations": "Each method's force constants are from central differences of its forces, at ±0.03 Å, or ±0.015 Å for an H on C, N, O, F or another H. Only the atoms whose positions are listed move: the added and the reacting groups, some other groups whose bond to H the step stretches, shortens or turns, and some of the atoms that hold them. The others are held in place, and atoms that a translation of the slab relates share their constants.", "bands": "A band gathers nearby modes with one assignment, and gives their summed intensity and their mean wavenumber, weighted by the intensities of r²SCAN+rVV10's modes. Another method's modes, and those with every moving H replaced by D, are matched by overlap, and left out where that is poor. Modes under 300 cm⁻¹ aren't given, nor the slab's own, nor most that are dark because like groups move out of phase. A band's coupling is the kinetic energy that the held neighbours would have as free masses, as a share of its own. It's stated from 4%, where the band is less sure, and the band is left out from 8%, or from 30% for a ligand's own motion. Some that are given still lie among the slab's own phonons, and would mix with them.", "assignments": "Our code makes the assignments, by each bond's share of the potential energy and the bends' kinetic energies. Shares are rough for bends, and for bonds in a ring or a bridge, so a name with a share under half is unsure too. “On” lists a group's bonded neighbours, and a dash says nothing of a bond's order. Symmetric and antisymmetric compare a bridge's bonds to like atoms, and otherwise the like bonds of the atom that is named first. A skeletal bend changes the directions of the named atom's bonds to heavy atoms. Its share is scaled down above 1100 cm⁻¹, where such motion is mostly recoil. A group is called hydrogen-bonded if its H points towards a C, N, O or F within 2.2 Å, and weakly so within 2.6 Å. Those limits are 2.3 and 2.9 Å for a heavier chalcogen or halogen, and 1.8 and 2.05 Å for a hydride. A force constant is the Cartesian one between the bond's two atoms, along the bond, and not a valence one.", "intensities": "An intensity is the usual double-harmonic one, per mole of cells, for only the named directions of the field. The normal one is from the slope of the whole cell's dipole, so it includes the slab's screening, and is that for a field in the vacuum. That slope is found from the forces in fields of ±0.1 V/Å in PBEsol, and otherwise from the displacements. The in-plane one sums both directions, from PBEsol's Born charges by perturbation theory, with no dipole correction. These are rough on so few k-points, and what their sum misses zero by is taken off the slab's own heavy atoms. ", "anharmonicity": "“With anharmonicity” is an estimate for stretches of H, which takes each bond as a Morse oscillator whose exponent is from DFT's forces at ±0.06 Å, with one exponent for all of a carbon's H. It's rough for hydrogen-bonded groups."}, "known_errors": ["Against 27 measured bands of groups on oxides and nitrides, mostly as powders or films, r²SCAN+rVV10's wavenumbers (with anharmonicity for stretches of H, and otherwise harmonic) are a median 1.5% off, or 27 cm⁻¹, with 11 too high. 25 are within 6%, and the worst is 9% off. Of 24 differences of 20 cm⁻¹ or more between like bands, 19 have the right sign, and their median error is 60%. 2 more measured bands couldn't be matched with a calculated one. 1 hadn't finished, and couldn't turn the verdict. That missed our marks, which were a median of 2.5%, nine in ten within 6%, four signs in five, and differences to 50%.", "Intensities weren't checked on surfaces. In 21 measured bands of 8 small gases, r²SCAN+rVV10's are a median 18% off, and lie between 0.7 and 1.6 times the measured ones, which are themselves unsure by 10 to 20%.", "The former's intensities of over 10 km/mol changed by a median of under 1% (at most 87%).", "The former's intensities of over 10 km/mol changed by a median 3% (at most 25%).", "Wavenumbers are unscaled, and are for this one structure at rest, with its periodic images moving in phase. Overtones, Fermi resonances, line widths, temperature, other conformers and sites, and coupling to groups that are held are all left out."], "before_the_step": {"moving_atoms": "GeSi₄H₆O₇", "modes_given": "20 of 54", "bands": [{"assignment": "O–H stretch of OH on Ge", "at": "O117", "modes": 1, "harmonic_per_cm": {"r²SCAN+rVV10": 3801, "rev-vdW-DF2": 3675, "PBEsol": 3699}, "with_anharmonicity_per_cm": 3617, "harmonic_with_D_per_cm": 2767, "bond_Å": {"r²SCAN+rVV10": 0.963, "rev-vdW-DF2": 0.974, "PBEsol": 0.974}, "force_constant_eV_per_Å2": 49.7}, {"assignment": "O–H stretch of weakly hydrogen-bonded OH on Si", "at": "O104", "modes": 1, "harmonic_per_cm": {"r²SCAN+rVV10": 3754, "rev-vdW-DF2": 3617, "PBEsol": 3628}, "with_anharmonicity_per_cm": 3561, "harmonic_with_D_per_cm": 2734, "bond_Å": {"r²SCAN+rVV10": 0.965, "rev-vdW-DF2": 0.976, "PBEsol": 0.977}, "force_constant_eV_per_Å2": 48.7, "hydrogen_bond": "2.57 Å from H to O"}, {"assignment": "O–H stretch of hydrogen-bonded OH on Si", "at": "O100", "modes": 1, "harmonic_per_cm": {"r²SCAN+rVV10": 3620, "rev-vdW-DF2": 3468, "PBEsol": 3318}, "with_anharmonicity_per_cm": 3408, "harmonic_with_D_per_cm": 2637, "bond_Å": {"r²SCAN+rVV10": 0.971, "rev-vdW-DF2": 0.984, "PBEsol": 0.993}, "force_constant_eV_per_Å2": 45.0, "hydrogen_bond": "1.96 Å from H to O"}, {"assignment": "O–H stretch of hydrogen-bonded OH on Ge", "at": "O112", "modes": 1, "harmonic_per_cm": {"r²SCAN+rVV10": 3511, "rev-vdW-DF2": 3367, "PBEsol": 3275}, "with_anharmonicity_per_cm": 3286, "harmonic_with_D_per_cm": 2559, "bond_Å": {"r²SCAN+rVV10": 0.978, "rev-vdW-DF2": 0.99, "PBEsol": 0.996}, "force_constant_eV_per_Å2": 42.7, "hydrogen_bond": "1.90 Å from H to O"}, {"assignment": "O–H stretch of hydrogen-bonded OH on Si", "at": "O105", "share_percent": 75, "mixed_with": "O–H stretch of hydrogen-bonded OH on Ge (24%)", "modes": 1, "harmonic_per_cm": {"r²SCAN+rVV10": 3441, "rev-vdW-DF2": 3295, "PBEsol": 3119}, "with_anharmonicity_per_cm": 3204, "harmonic_with_D_per_cm": 2507, "bond_Å": {"r²SCAN+rVV10": 0.981, "rev-vdW-DF2": 0.993, "PBEsol": 1.006}, "force_constant_eV_per_Å2": 40.8, "hydrogen_bond": "1.83 Å from H to O"}, {"assignment": "O–H stretch of hydrogen-bonded OH on Ge", "at": "O114", "mixed_with": "O–H stretch of hydrogen-bonded OH on Si (19%)", "modes": 1, "harmonic_per_cm": {"r²SCAN+rVV10": 3361, "rev-vdW-DF2": 3201, "PBEsol": 3005}, "with_anharmonicity_per_cm": 3119, "harmonic_with_D_per_cm": 2451, "bond_Å": {"r²SCAN+rVV10": 0.984, "rev-vdW-DF2": 0.998, "PBEsol": 1.009}, "force_constant_eV_per_Å2": 39.5, "hydrogen_bond": "1.74 Å from H to O"}, {"assignment": "bend of OH on Ge", "at": "O114", "modes": 1, "harmonic_per_cm": {"r²SCAN+rVV10": 1275, "rev-vdW-DF2": 1274, "PBEsol": 1339}}, {"assignment": "Si–O stretch of O on Ge and Si", "at": "O98", "share_percent": 33, "mixed_with": "bend of OH on Ge (26%); Ge–O stretch of O on Ge and Si (16%)", "modes": 2, "harmonic_per_cm": {"r²SCAN+rVV10": 1123, "rev-vdW-DF2": 1096, "PBEsol": 1117}, "range_per_cm": [1108, 1138], "by_field_per_cm": {"normal": 1132, "in_plane": 1113}, "bond_Å": {"r²SCAN+rVV10": 1.601, "rev-vdW-DF2": 1.614, "PBEsol": 1.613}, "force_constant_eV_per_Å2": 28.4}, {"assignment": "bend of OH on Si", "at": "O105", "share_percent": 53, "mixed_with": "bend of OH on Ge (40%)", "modes": 1, "harmonic_per_cm": {"r²SCAN+rVV10": 1053, "rev-vdW-DF2": 1040, "PBEsol": 1061}, "harmonic_with_D_per_cm": 794, "in_plane_intensity_km_per_mol": {"PBEsol": 1.6}}, {"assignment": "bend of OH on Si", "at": "O100", "share_percent": 58, "mixed_with": "Si–O stretch of OH on Si (23%); motion of the slab's own bonds (16%)", "modes": 1, "harmonic_per_cm": {"r²SCAN+rVV10": 1004, "rev-vdW-DF2": 988, "PBEsol": 1020}, "normal_intensity_km_per_mol": {"r²SCAN+rVV10": 0.0, "rev-vdW-DF2": 0.4, "PBEsol": 0.6}}, {"assignment": "bend of OH on Si", "at": "O104", "share_percent": 61, "modes": 1, "harmonic_per_cm": {"r²SCAN+rVV10": 958, "rev-vdW-DF2": 945, "PBEsol": 941}}, {"assignment": "Si–O stretch of OH on Si", "at": "O100 O104 O105", "share_percent": 59, "mixed_with": "bend of OH on Ge (17%); motion of the slab's own bonds (16%)", "modes": 4, "harmonic_per_cm": {"r²SCAN+rVV10": 925, "rev-vdW-DF2": 899, "PBEsol": 912}, "range_per_cm": [904, 953], "by_field_per_cm": {"normal": 932, "in_plane": 921}, "harmonic_with_D_per_cm": 879, "bond_Å": {"r²SCAN+rVV10": 1.627, "rev-vdW-DF2": 1.641, "PBEsol": 1.636}, "force_constant_eV_per_Å2": 26.4}, {"assignment": "antisymmetric Ge–O stretch of OH on Ge", "at": "O117", "share_percent": 74, "modes": 1, "harmonic_per_cm": {"r²SCAN+rVV10": 772, "rev-vdW-DF2": 747}, "harmonic_with_D_per_cm": 763, "bond_Å": {"r²SCAN+rVV10": 1.749, "rev-vdW-DF2": 1.762, "PBEsol": 1.75}, "force_constant_eV_per_Å2": 24.6}, {"assignment": "Ge–O stretch of OH on Ge", "at": "O114", "modes": 1, "harmonic_per_cm": {"r²SCAN+rVV10": 732, "rev-vdW-DF2": 694, "PBEsol": 708}, "harmonic_with_D_per_cm": 719, "normal_intensity_km_per_mol": {"r²SCAN+rVV10": 0.1, "rev-vdW-DF2": 1.0, "PBEsol": 0.2}, "in_plane_intensity_km_per_mol": {"PBEsol": 57}, "bond_Å": {"r²SCAN+rVV10": 1.759, "rev-vdW-DF2": 1.773, "PBEsol": 1.764}, "force_constant_eV_per_Å2": 22.2}, {"assignment": "symmetric Ge–O stretch of OH on Ge", "at": "O112", "coupling_percent": 7, "modes": 1, "harmonic_per_cm": {"r²SCAN+rVV10": 704, "rev-vdW-DF2": 672, "PBEsol": 672}, "harmonic_with_D_per_cm": 688, "in_plane_intensity_km_per_mol": {"PBEsol": 3.4}, "bond_Å": {"r²SCAN+rVV10": 1.766, "rev-vdW-DF2": 1.781, "PBEsol": 1.773}, "force_constant_eV_per_Å2": 21.7}, {"assignment": "torsion of OH on Si", "at": "O100", "share_percent": 69, "mixed_with": "torsion of OH on Ge (24%)", "coupling_percent": 6, "modes": 1, "harmonic_per_cm": {"r²SCAN+rVV10": 515, "rev-vdW-DF2": 512, "PBEsol": 613}, "harmonic_with_D_per_cm": 386, "normal_intensity_km_per_mol": {"r²SCAN+rVV10": 0.8, "rev-vdW-DF2": 1.4, "PBEsol": 1.3}}], "strongest_left_out_for_their_coupling": ["torsion of OH on Ge", "skeletal bend at Ge on four O", "torsion of OH on Si", "Ge–O stretch of O on Ge and Si"], "agreement": "rev-vdW-DF2's wavenumbers lie a mean 3.0% below r²SCAN+rVV10's, and it agrees on the order of 26 of 26 pairs of bands 20 to 200 cm⁻¹ apart. PBEsol's wavenumbers lie a mean 1.7% below r²SCAN+rVV10's, and it agrees on the order of 22 of 22 pairs of bands 20 to 200 cm⁻¹ apart."}, "after_the_step": {"moving_atoms": "HfGeSi₄C₆H₂₃N₃O₇", "modes_given": "78 of 135", "bands": [{"assignment": "O–H stretch of weakly hydrogen-bonded OH on Hf and Si", "at": "O104", "modes": 1, "harmonic_per_cm": {"r²SCAN+rVV10": 3662, "rev-vdW-DF2": 3516, "PBEsol": 3521}, "with_anharmonicity_per_cm": 3463, "harmonic_with_D_per_cm": 2668, "normal_intensity_km_per_mol": {"r²SCAN+rVV10": 0.0, "rev-vdW-DF2": 0.2, "PBEsol": 0.1}, "bond_Å": {"r²SCAN+rVV10": 0.97, "rev-vdW-DF2": 0.982, "PBEsol": 0.983}, "force_constant_eV_per_Å2": 46.2, "hydrogen_bond": "2.44 Å from H to O"}, {"assignment": "O–H stretch of hydrogen-bonded OH on Si", "at": "O100", "modes": 1, "harmonic_per_cm": {"r²SCAN+rVV10": 3497, "rev-vdW-DF2": 3332, "PBEsol": 3176}, "with_anharmonicity_per_cm": 3264, "harmonic_with_D_per_cm": 2547, "bond_Å": {"r²SCAN+rVV10": 0.977, "rev-vdW-DF2": 0.991, "PBEsol": 1.002}, "force_constant_eV_per_Å2": 42.0, "hydrogen_bond": "1.82 Å from H to O"}, {"assignment": "O–H stretch of hydrogen-bonded OH on Ge", "at": "O114", "modes": 1, "harmonic_per_cm": {"r²SCAN+rVV10": 3407, "rev-vdW-DF2": 3245, "PBEsol": 3088}, "with_anharmonicity_per_cm": 3167, "harmonic_with_D_per_cm": 2482, "bond_Å": {"r²SCAN+rVV10": 0.983, "rev-vdW-DF2": 0.996, "PBEsol": 1.006}, "force_constant_eV_per_Å2": 40.1, "hydrogen_bond": "1.76 Å from H to O"}, {"assignment": "O–H stretch of hydrogen-bonded OH on Ge", "at": "O117", "modes": 1, "harmonic_per_cm": {"r²SCAN+rVV10": 3171, "rev-vdW-DF2": 2937, "PBEsol": 2631}, "with_anharmonicity_per_cm": 2883, "harmonic_with_D_per_cm": 2313, "bond_Å": {"r²SCAN+rVV10": 0.994, "rev-vdW-DF2": 1.013, "PBEsol": 1.033}, "force_constant_eV_per_Å2": 35.4, "hydrogen_bond": "1.95 Å from H to N"}, {"assignment": "O–H stretch of hydrogen-bonded OH on Si", "at": "O105", "modes": 1, "harmonic_per_cm": {"r²SCAN+rVV10": 3164, "rev-vdW-DF2": 3015, "PBEsol": 2840}, "with_anharmonicity_per_cm": 2876, "harmonic_with_D_per_cm": 2311, "bond_Å": {"r²SCAN+rVV10": 0.993, "rev-vdW-DF2": 1.007, "PBEsol": 1.019}, "force_constant_eV_per_Å2": 35.4, "hydrogen_bond": "1.70 Å from H to O"}, {"assignment": "antisymmetric C–H stretch of CH₃ on N", "modes": 6, "harmonic_per_cm": {"r²SCAN+rVV10": 3063, "rev-vdW-DF2": 2987, "PBEsol": 2998}, "range_per_cm": [3048, 3101], "with_anharmonicity_per_cm": 2932, "harmonic_with_D_per_cm": 2266, "normal_intensity_km_per_mol": {"r²SCAN+rVV10": 21, "rev-vdW-DF2": 22, "PBEsol": 13}, "in_plane_intensity_km_per_mol": {"PBEsol": 84}, "bond_Å": {"r²SCAN+rVV10": 1.094, "rev-vdW-DF2": 1.103, "PBEsol": 1.105}, "force_constant_eV_per_Å2": 29.3}, {"assignment": "antisymmetric C–H stretch of CH₃ on N", "modes": 6, "harmonic_per_cm": {"r²SCAN+rVV10": 2975, "rev-vdW-DF2": 2892, "PBEsol": 2912}, "range_per_cm": [2969, 2994], "by_field_per_cm": {"normal": 2978, "in_plane": 2972}, "with_anharmonicity_per_cm": 2845, "harmonic_with_D_per_cm": 2203, "normal_intensity_km_per_mol": {"r²SCAN+rVV10": 110, "rev-vdW-DF2": 94, "PBEsol": 88}, "in_plane_intensity_km_per_mol": {"PBEsol": 100}, "bond_Å": {"r²SCAN+rVV10": 1.101, "rev-vdW-DF2": 1.11, "PBEsol": 1.111}, "force_constant_eV_per_Å2": 27.4}, {"assignment": "symmetric C–H stretch of CH₃ on N", "modes": 6, "harmonic_per_cm": {"r²SCAN+rVV10": 2938, "rev-vdW-DF2": 2859, "PBEsol": 2872}, "range_per_cm": [2931, 2946], "with_anharmonicity_per_cm": 2806, "harmonic_with_D_per_cm": 2110, "normal_intensity_km_per_mol": {"r²SCAN+rVV10": 160, "rev-vdW-DF2": 220, "PBEsol": 76}, "in_plane_intensity_km_per_mol": {"PBEsol": 510}, "bond_Å": {"r²SCAN+rVV10": 1.101, "rev-vdW-DF2": 1.11, "PBEsol": 1.111}, "force_constant_eV_per_Å2": 27.4}, {"assignment": "antisymmetric deformation of CH₃ on N", "modes": 12, "harmonic_per_cm": {"r²SCAN+rVV10": 1478, "rev-vdW-DF2": 1436, "PBEsol": 1412}, "range_per_cm": [1446, 1510], "by_field_per_cm": {"normal": 1472, "in_plane": 1479}, "harmonic_with_D_per_cm": 1064, "normal_intensity_km_per_mol": {"r²SCAN+rVV10": 21, "rev-vdW-DF2": 20, "PBEsol": 22}, "in_plane_intensity_km_per_mol": {"PBEsol": 67}}, {"assignment": "umbrella of CH₃ on N", "modes": 6, "harmonic_per_cm": {"r²SCAN+rVV10": 1448, "rev-vdW-DF2": 1408, "PBEsol": 1384}, "range_per_cm": [1420, 1460], "harmonic_with_D_per_cm": 1099, "normal_intensity_km_per_mol": {"r²SCAN+rVV10": 1.8, "rev-vdW-DF2": 1.1, "PBEsol": 4.7}, "in_plane_intensity_km_per_mol": {"PBEsol": 13}}, {"assignment": "bend of OH on Ge", "at": "O114", "share_percent": 77, "modes": 1, "harmonic_per_cm": {"r²SCAN+rVV10": 1298, "rev-vdW-DF2": 1291, "PBEsol": 1342}}, {"assignment": "rock of CH₃ on N", "share_percent": 68, "mixed_with": "antisymmetric deformation of CH₃ on N (16%)", "modes": 3, "harmonic_per_cm": {"r²SCAN+rVV10": 1274, "rev-vdW-DF2": 1236, "PBEsol": 1229}, "range_per_cm": [1259, 1280], "by_field_per_cm": {"normal": 1261, "in_plane": 1276}, "normal_intensity_km_per_mol": {"r²SCAN+rVV10": 18, "rev-vdW-DF2": 19, "PBEsol": 15}, "in_plane_intensity_km_per_mol": {"PBEsol": 130}}, {"assignment": "bend of OH on Ge", "at": "O117", "modes": 1, "harmonic_per_cm": {"r²SCAN+rVV10": 1194, "rev-vdW-DF2": 1202, "PBEsol": 1269}, "harmonic_with_D_per_cm": 878}, {"assignment": "antisymmetric N–C stretch of CH₃ on N", "share_percent": 74, "modes": 3, "harmonic_per_cm": {"r²SCAN+rVV10": 1162, "rev-vdW-DF2": 1138, "PBEsol": 1167}, "range_per_cm": [1141, 1171], "bond_Å": {"r²SCAN+rVV10": 1.453, "rev-vdW-DF2": 1.458, "PBEsol": 1.45}, "force_constant_eV_per_Å2": 20.0}, {"assignment": "rock of CH₃ on N", "modes": 3, "harmonic_per_cm": {"r²SCAN+rVV10": 1152, "rev-vdW-DF2": 1117, "PBEsol": 1104}, "range_per_cm": [1148, 1157], "harmonic_with_D_per_cm": 926}, {"assignment": "bend of OH on Si", "at": "O105", "share_percent": 67, "modes": 1, "harmonic_per_cm": {"r²SCAN+rVV10": 1120, "rev-vdW-DF2": 1099, "PBEsol": 1111}, "harmonic_with_D_per_cm": 825}, {"assignment": "Si–O stretch of O on Ge and Si", "at": "O98", "share_percent": 47, "mixed_with": "Ge–O stretch of O on Ge and Si (20%)", "modes": 1, "harmonic_per_cm": {"r²SCAN+rVV10": 1087, "rev-vdW-DF2": 1045, "PBEsol": 1066}, "harmonic_with_D_per_cm": 1093, "bond_Å": {"r²SCAN+rVV10": 1.603, "rev-vdW-DF2": 1.615, "PBEsol": 1.609}, "force_constant_eV_per_Å2": 28.2}, {"assignment": "rock of CH₃ on N", "mixed_with": "antisymmetric N–C stretch of CH₃ on N (11%)", "modes": 6, "harmonic_per_cm": {"r²SCAN+rVV10": 1079, "rev-vdW-DF2": 1046, "PBEsol": 1037}, "range_per_cm": [1070, 1109], "harmonic_with_D_per_cm": 830}, {"assignment": "bend of OH on Si", "at": "O100", "share_percent": 75, "modes": 1, "harmonic_per_cm": {"r²SCAN+rVV10": 1034, "rev-vdW-DF2": 1022, "PBEsol": 1054}, "harmonic_with_D_per_cm": 791, "normal_intensity_km_per_mol": {"r²SCAN+rVV10": 1.2, "rev-vdW-DF2": 1.4, "PBEsol": 1.9}}, {"assignment": "bend of OH on Hf and Si", "at": "O104", "modes": 1, "harmonic_per_cm": {"r²SCAN+rVV10": 1009, "rev-vdW-DF2": 991, "PBEsol": 951}, "harmonic_with_D_per_cm": 785}, {"assignment": "symmetric N–C stretch of CH₃ on N", "share_percent": 63, "modes": 3, "harmonic_per_cm": {"r²SCAN+rVV10": 962, "rev-vdW-DF2": 938, "PBEsol": 960}, "range_per_cm": [958, 981], "harmonic_with_D_per_cm": 832, "bond_Å": {"r²SCAN+rVV10": 1.453, "rev-vdW-DF2": 1.458, "PBEsol": 1.449}, "force_constant_eV_per_Å2": 20.0}, {"assignment": "Si–O stretch of OH on Si", "at": "O100 O105", "share_percent": 69, "modes": 2, "harmonic_per_cm": {"r²SCAN+rVV10": 943, "rev-vdW-DF2": 914, "PBEsol": 934}, "range_per_cm": [938, 955], "by_field_per_cm": {"normal": 954, "in_plane": 941}, "harmonic_with_D_per_cm": 934, "bond_Å": {"r²SCAN+rVV10": 1.619, "rev-vdW-DF2": 1.632, "PBEsol": 1.626}, "force_constant_eV_per_Å2": 27.4}, {"assignment": "Si–O stretch of OH on Hf and Si", "at": "O104", "modes": 1, "harmonic_per_cm": {"r²SCAN+rVV10": 880, "rev-vdW-DF2": 849, "PBEsol": 850}, "harmonic_with_D_per_cm": 884, "bond_Å": {"r²SCAN+rVV10": 1.653, "rev-vdW-DF2": 1.665, "PBEsol": 1.663}, "force_constant_eV_per_Å2": 22.0}, {"assignment": "torsion of OH on Si", "at": "O105", "share_percent": 60, "modes": 1, "harmonic_per_cm": {"r²SCAN+rVV10": 848, "rev-vdW-DF2": 835, "PBEsol": 903}}, {"assignment": "torsion of OH on Ge", "at": "O117", "share_percent": 56, "mixed_with": "Ge–O stretch of OH on Ge (15%)", "modes": 1, "harmonic_per_cm": {"r²SCAN+rVV10": 775, "rev-vdW-DF2": 812}, "harmonic_with_D_per_cm": 556, "normal_intensity_km_per_mol": {"r²SCAN+rVV10": 1.0, "rev-vdW-DF2": 0.3}}, {"assignment": "antisymmetric Ge–O stretch of OH on Ge", "at": "O114 O117", "share_percent": 30, "mixed_with": "Ge–O stretch of O on Ge and Hf (28%); torsion of OH on Ge (25%)", "modes": 1, "harmonic_per_cm": {"r²SCAN+rVV10": 768}, "bond_Å": {"r²SCAN+rVV10": 1.749, "rev-vdW-DF2": 1.76, "PBEsol": 1.746}, "force_constant_eV_per_Å2": 23.8}, {"assignment": "Ge–O stretch of OH on Ge", "at": "O117", "share_percent": 49, "mixed_with": "Ge–O stretch of O on Ge and Hf (28%)", "modes": 1, "harmonic_per_cm": {"r²SCAN+rVV10": 759, "rev-vdW-DF2": 723}, "bond_Å": {"r²SCAN+rVV10": 1.744, "rev-vdW-DF2": 1.754, "PBEsol": 1.738}, "force_constant_eV_per_Å2": 24.6}, {"assignment": "Ge–O stretch of OH on Ge", "at": "O114", "share_percent": 57, "mixed_with": "motion of the slab's own bonds (30%)", "coupling_percent": 23, "modes": 1, "harmonic_per_cm": {"r²SCAN+rVV10": 710, "rev-vdW-DF2": 672, "PBEsol": 699}, "harmonic_with_D_per_cm": 702, "normal_intensity_km_per_mol": {"r²SCAN+rVV10": 1.1, "rev-vdW-DF2": 0.9, "PBEsol": 2.5}, "bond_Å": {"r²SCAN+rVV10": 1.767, "rev-vdW-DF2": 1.781, "PBEsol": 1.771}, "force_constant_eV_per_Å2": 21.1}, {"assignment": "torsion of OH on Ge", "at": "O114", "share_percent": 50, "mixed_with": "torsion of OH on Si (35%)", "coupling_percent": 5, "modes": 1, "harmonic_per_cm": {"r²SCAN+rVV10": 544, "rev-vdW-DF2": 549, "PBEsol": 631}, "harmonic_with_D_per_cm": 403}, {"assignment": "antisymmetric Hf–N stretch of N on two C and Hf", "at": "N148", "share_percent": 42, "mixed_with": "rock of CH₃ on N (30%); symmetric N–C stretch of CH₃ on N (16%)", "modes": 1, "harmonic_per_cm": {"r²SCAN+rVV10": 539, "rev-vdW-DF2": 528, "PBEsol": 529}, "harmonic_with_D_per_cm": 483, "normal_intensity_km_per_mol": {"r²SCAN+rVV10": 1.4, "rev-vdW-DF2": 1.7, "PBEsol": 0.8}, "bond_Å": {"r²SCAN+rVV10": 2.029, "rev-vdW-DF2": 2.036, "PBEsol": 2.022}, "force_constant_eV_per_Å2": 18.2}, {"assignment": "Hf–N stretch of N on two C and Hf", "at": "N121 N139", "share_percent": 38, "mixed_with": "skeletal bend at N on two C and Hf (22%); rock of CH₃ on N (20%)", "modes": 2, "harmonic_per_cm": {"r²SCAN+rVV10": 525, "rev-vdW-DF2": 511, "PBEsol": 508}, "range_per_cm": [513, 532], "by_field_per_cm": {"normal": 518, "in_plane": 526}, "harmonic_with_D_per_cm": 461, "bond_Å": {"r²SCAN+rVV10": 2.063, "rev-vdW-DF2": 2.072, "PBEsol": 2.064}, "force_constant_eV_per_Å2": 15.3}, {"assignment": "Hf–O stretch of O on Ge and Hf", "at": "O112", "share_percent": 49, "mixed_with": "skeletal bend at Ge on four O (18%)", "coupling_percent": 8, "modes": 1, "harmonic_per_cm": {"r²SCAN+rVV10": 478, "rev-vdW-DF2": 469, "PBEsol": 478}, "bond_Å": {"r²SCAN+rVV10": 2.036, "rev-vdW-DF2": 2.049, "PBEsol": 2.046}, "force_constant_eV_per_Å2": 12.5}], "strongest_left_out_for_their_coupling": ["bend of OH on Hf and Si", "skeletal bend at Ge on four O", "symmetric Ge–O stretch of OH on Ge", "torsion of CH₃ on N", "Hf–O stretch of OH on Hf and Si", "Ge–O stretch of O on Ge and Si"], "agreement": "rev-vdW-DF2's wavenumbers lie a mean 2.6% below r²SCAN+rVV10's, and it agrees on the order of 88 of 89 pairs of bands 20 to 200 cm⁻¹ apart. PBEsol's wavenumbers lie a mean 2.1% below r²SCAN+rVV10's, and it agrees on the order of 71 of 80 pairs of bands 20 to 200 cm⁻¹ apart."}, "difference_spectrum": {"about": "r²SCAN+rVV10's harmonic spectrum of the moving groups alone, after the step less before, for a field along the normal, with Gaussian lines 20 cm⁻¹ wide at half height. These are its largest peaks above 1020 cm⁻¹ that come from the bands given, each as the km/mol of one line of the same height. A band that only shifts makes a loss beside a gain, though one of the two can be too low or too weak to be listed. Gases aren't included. Nor are any groups that were held, whose intensities can change by as much or more, as an adsorbate screens or turns them.", "peaks": [{"per_cm": 3801, "mostly": "O–H stretch of OH on Ge"}, {"per_cm": 3620, "mostly": "O–H stretch of hydrogen-bonded OH on Si"}, {"per_cm": 3515, "mostly": "O–H stretch of hydrogen-bonded OH on Ge"}, {"per_cm": 3496, "mostly": "O–H stretch of hydrogen-bonded OH on Si"}, {"per_cm": 3441, "mostly": "O–H stretch of hydrogen-bonded OH on Si"}, {"per_cm": 3407, "mostly": "O–H stretch of hydrogen-bonded OH on Ge"}, {"per_cm": 3168, "mostly": "O–H stretch of hydrogen-bonded OH on Si"}, {"per_cm": 2978, "mostly": "antisymmetric C–H stretch of CH₃ on N"}, {"per_cm": 2936, "gain": 150, "mostly": "symmetric C–H stretch of CH₃ on N"}, {"per_cm": 1139, "mostly": "Si–O stretch of O on Ge and Si"}, {"per_cm": 1119, "mostly": "bend of OH on Si"}, {"per_cm": 1087, "mostly": "Si–O stretch of O on Ge and Si"}], "held_groups": "By PBEsol's forces in fields of ±0.1 V/Å, and with each bond as a local mode, the held bonds' stretches' summed normal intensity goes from 33 to 20 km/mol for 4 O–H."}, "run_times": ["r²SCAN+rVV10 relaxation in VASP, after a rough warm-up in PBEsol, 2 runs (118 to 145 atoms): 1,084 to 1,571 s each on 32 vCPUs (AMD EPYC).", "r²SCAN+rVV10 force constants and dipole derivatives by finite differences in VASP, after a rough warm-up in PBEsol, 23 runs (118 to 145 atoms): 1,536 to 11,422 s each on 32 vCPUs (AMD EPYC, Intel Xeon).", "rev-vdW-DF2 relaxation in VASP, after a rough warm-up in PBEsol, 2 runs (118 to 145 atoms): 1,583 to 5,934 s each on 16 vCPUs (AMD EPYC).", "rev-vdW-DF2 force constants and dipole derivatives by finite differences in VASP, after a rough warm-up in PBEsol, 16 runs (118 to 145 atoms): 1,048 to 15,279 s each on 16 vCPUs (AMD EPYC, Intel Xeon).", "PBEsol relaxation in VASP, after a rough warm-up in PBEsol, 2 runs (118 to 145 atoms): 1,442 to 3,733 s each on 16 vCPUs (AMD EPYC, Intel Xeon).", "PBEsol force constants and dipole derivatives by finite differences in VASP, after a rough warm-up in PBEsol, 16 runs (118 to 145 atoms): 578 to 5,428 s each on 16 vCPUs (AMD EPYC, Intel Xeon).", "PBEsol Born charges by perturbation theory in VASP, after a rough warm-up in PBEsol, 2 runs (118 to 145 atoms): 2,589 to 13,323 s each on 16 vCPUs (AMD EPYC, Intel Xeon).", "PBEsol forces in two fields along the normal in VASP, after a rough warm-up in PBEsol, 2 runs (118 to 145 atoms): 657 to 866 s each on 16 vCPUs (AMD EPYC, Intel Xeon)."]}